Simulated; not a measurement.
{"formula": "BaInBi3", "space_group": "Pmn2_1", "property": "Bader charges", "method": {"name": "r²SCAN+rVV10, with Bader's analysis of the density", "program": "our DFT code", "known_error": "In our tests on over 100 crystals, our DFT code's and VASP's mean charges of an element differed by 0.01 e in the median, and by about 0.3 e at most, in perchlorates, where our DFT code's match a calculation with all the electrons."}, "notes": ["A Bader charge is not an oxidation state: in a salt it's usually smaller, and in an alloy it also counts how the atoms share the space.", "Our own script averages the atoms' charges, and gives any maximum of the density on a bond between two like atoms of a non-metal or metalloid to those atoms.", "Electrons between the atoms, as in an electride, count as an atom's unless the density has a maximum there.", "The values leave out spin–orbit coupling."], "caution": "The crystal's structure or ground state is in some doubt; see the notes after the results.", "structure": {"cell": {"a": 7.193, "b": 6.814, "c": 7.259}, "sites": [["Ba", "2a", 0, 0.188, 0], ["In", "2a", 0, 0.6399, 0.2816], ["Bi", "2a", 0, 0.9392, 0.5757], ["Bi", "4b", 0.2293, 0.6868, 0.919]], "relaxed_in": "r²SCAN+rVV10", "starting_structure": "a calculated one from the Alexandria database"}, "values": {"mean_charges_e": {"Ba": 1.28, "In": 0.09, "Bi": -0.45}, "mean_basin_volumes_Å3": {"Ba": 30.2, "In": 29.1, "Bi": 39.5}}, "ground_state": {"method": "r²SCAN+rVV10", "program": "our DFT code", "energy_above_hull_meV_per_atom": 118, "magnetic_order": "none"}, "notes_on_the_results": {"notes": ["The remaining notes are on the crystal's structure and ground state.", "The crystal's relaxation moved far from the starting structure."]}, "run_times": {"this_property": ["Our DFT code, r²SCAN+rVV10 single point with Bader charges (10 atoms, 250 k-points): 25 s on 16 vCPUs (Intel Xeon)."]}}